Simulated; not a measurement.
{"formula": "NaNO2", "space_group": "Imm2", "property": "the elastic constants, and the bulk, shear and Young's moduli", "method": {"name": "small strains, starting from the crystal as relaxed in revTPSS", "program": "VASP 6.6.1", "run_in": "revTPSS", "as_run": ["VASP strained the relaxed crystal, in revTPSS."], "by_quantity": ["bulk modulus: revTPSS, Hill's mean"], "in_general": "The cell is strained slightly along each independent direction, its atoms are relaxed, and the elastic constants are read from the stresses, in the ground state's own method and magnetic order. The moduli are Hill's means for a dense polycrystal at 0 K. They say how a perfect crystal gives at first, and nothing of when it yields or breaks. Our DFT code, VASP or ABINIT gives the forces and stresses, and our own scripts fit the constants to them. Outside our DFT code they also relax the atoms, and they correct VASP's stress for its cutoff."}, "notes": ["VASP strained the relaxed crystal, in revTPSS."], "values": {"bulk_modulus_in_GPa": 23, "shear_modulus_in_GPa": 11, "Young's_modulus_in_GPa": 29}, "structure": {"cell": {"a": 3.637, "b": 5.451, "c": 5.584}, "sites": [["Na", "2a", 0, 0, 0], ["N", "2a", 0, 0, 0.4636], ["O", "4d", 0, 0.1951, 0.5866]], "relaxed_in": "revTPSS", "starting_structure": "a measured one from the Crystallography Open Database"}, "notes_on_the_results": {"notes": ["Elastic constants in GPa (atoms relaxed under strains of about 1%, x along a and y in the plane of a and b): C₁₁ = 27.2, C₁₂ = 14.6, C₁₃ = 9.9, C₂₂ = 58.4, C₂₃ = 12.1, C₃₃ = 57.0, C₄₄ = 12.4, C₅₅ = 5.7, C₆₆ = 10.1.", "A polycrystal, by Hill's mean: bulk modulus 22.6 GPa, shear modulus 11.4 GPa, Young's modulus 29.4 GPa, Poisson's ratio 0.28."]}, "run_times": {"this_calculation": ["The learned potential PET-OMat, finite-difference Hessian to precondition DFT's relaxation, 6 runs (4 atoms): 11 to 13 s each on 4 vCPUs (AMD EPYC), summing to 72 s.", "VASP, revTPSS relaxation in a fixed cell for the elastic constants, 5 runs (4 atoms, 320 k-points): from 3.1 min (3 steps) to 5.3 min (5 steps) on 4 vCPUs (AMD EPYC), summing to 21 min.", "VASP, revTPSS relaxation in a fixed cell for the elastic constants (4 atoms, 320 k-points, 3 steps): 99 s on 16 vCPUs (AMD EPYC).", "Together these used 1.9 vCPU-hours."]}}